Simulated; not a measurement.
{"formula": "V3Sb(PO4)4", "space_group": "Pm", "property": "band gap", "method": {"name": "HSE06, without phonons or spin–orbit coupling, but for the values that name the coupling", "program": "dft", "known_error": "In our tests on seven magnetic oxides of Ti or V, HSE06's gap was 0.9 to 2.2 eV wider than the measured one."}, "notes": ["The least direct gap is taken within one spin.", "Excitations within a partly filled d shell can absorb light far below this gap.", "That is with the moments along c, and is only an estimate, since a magnet's band edges may be other states in the two methods.", "Coordinates of k are in the reciprocal axes of the conventional cell.", "The remaining notes are on the crystal's structure and ground state.", "r²SCAN+U can choose the wrong magnetic order, or give one to a crystal that really has none."], "caution": "The crystal's structure or ground state is in some doubt; see the notes after the results.", "structure": {"cell": {"a": 4.932, "b": 5.811, "c": 10.442, "beta": 85.66}, "sites": [["V", "1a", 0, 0, 0], ["V", "1a", 0.4346, 0, 0.5299], ["V", "1b", 0.508, 0.5, 0.9619], ["Sb", "1b", 0.9578, 0.5, 0.4566], ["P", "1a", 0.5883, 0, 0.8315], ["P", "1a", 0.8806, 0, 0.3366], ["P", "1b", 0.0489, 0.5, 0.1178], ["P", "1b", 0.4065, 0.5, 0.659], ["O", "1a", 0.1632, 0, 0.3834], ["O", "1a", 0.2815, 0, 0.8608], ["O", "1a", 0.6608, 0, 0.6883], ["O", "1a", 0.8667, 0, 0.1926], ["O", "1b", 0.0998, 0.5, 0.2573], ["O", "1b", 0.3388, 0.5, 0.8015], ["O", "1b", 0.7122, 0.5, 0.6268], ["O", "1b", 0.7494, 0.5, 0.0975], ["O", "2c", 0.2048, 0.2952, 0.0476], ["O", "2c", 0.278, 0.2871, 0.5953], ["O", "2c", 0.7067, 0.2027, 0.4056], ["O", "2c", 0.7266, 0.2032, 0.9033]], "relaxed_in": "r²SCAN+U (U = 1 eV on V)", "starting_structure": "a calculated one from the Materials Project"}, "values": {"band_gap_eV": 2.81, "gap_type": "indirect", "valence_top_at": "zone-boundary point k = (0.5, 0.5, 0)", "conduction_bottom_at": "zone-boundary point k = (0.5, 0, 0)", "least_direct_gap_eV": 2.93, "least_direct_gap_at": "zone-boundary point k = (0, 0, 0.5)", "band_gap_with_spin_orbit_eV": 2.81, "sizes_of_the_largest_moments_within_atomic_spheres_μB": {"V": 1.54}}, "ground_state": {"method": "r²SCAN+U", "program": "dft", "energy_above_hull_meV_per_atom": 86, "band_gap_eV": 1.24, "band_gap_with_spin_orbit_eV": 1.23, "magnetic_order": "ferromagnetic", "kind_of_order_is_decided_in_this_method": false}, "notes_on_the_results": {"notes": ["Both edges belong to the majority spin.", "Spin–orbit coupling doesn't change the gap in r²SCAN+U on this structure, and so is taken not to change HSE06's.", "The remaining notes are on the crystal's structure and ground state.", "The magnetic order is undecided, since the lowest states are too close to rank with confidence."]}, "run_times": {"this_property": ["HSE06 single point with band energies (24 atoms, 30 k-points, bands at 7 k-points, spin-polarised): 1.9 min on 16 vCPUs (AMD EPYC)."]}}